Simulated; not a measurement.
{"formula": "Sr3CoSb2O9", "space_group": "C2/m", "property": "magnetic ground state among collinear orders", "method": {"name": "r²SCAN+U (U = 2.3 eV on Co)", "program": "dft", "known_error": "On oxides and halides with a U in our tests, it told rightly whether a magnet has a net moment or is an antiferromagnet in 158 of 184, missed measured ordered moments by 0.3 μB on average, and gave an order to 10 of 11 that really have none. Its competing phases and elements may have used any of our builds. Put on one zero, their energies agreed within 0.13 meV per atom in nine of ten, but about one magnetic run in fifty ended in another state."}, "notes": ["The moments are spins alone, and a site's is that within a sphere whose radius is about 0.4 of its atom's shortest bond.", "The values with spin–orbit coupling rest on a further run, with no atom moved and the spins started along c. All the others leave it out.", "In our tests on oxides, the gap in r²SCAN with a U missed measured ones by 0.5 eV on average, and was about as often too wide as too narrow.", "With a U, an order of the d orbitals can distort a crystal far more than it really does."], "caution": "Some of these results are doubtful; see the notes after them.", "values": {"magnetic_order": "antiferromagnetic", "kind_of_order_is_decided_in_this_method": true, "net_moment_μB_per_formula_unit": 0.0, "site_moments_μB": {"Co": [2.6, -2.6]}, "with_spin_orbit": {"sizes_of_spin_moments_μB": {"Co": 2.6}}, "without_it_on_the_same_k_points": {"sizes_of_spin_moments_μB": {"Co": 2.6}}, "list_of_orders_from_another_structure_or_filling": [{"order": "the ground state's order (spins opposed in 5/7 of the Co–Co pairs at 5.67 Å)", "energy_meV_per_magnetic_atom": -16.6}, {"order": "spins opposed in 4/7 of the Co–Co pairs at 5.67 Å", "energy_meV_per_magnetic_atom": -11.9}, {"order": "spins opposed in 3/7 of the Co–Co pairs at 5.67 Å", "energy_meV_per_magnetic_atom": -9.4}, {"order": "spins opposed in 2/7 of the Co–Co pairs at 5.67 Å", "energy_meV_per_magnetic_atom": -5.3}, {"order": "parallel spins", "energy_meV_per_magnetic_atom": 0}]}, "structure": {"cell": {"a": 17.753, "b": 8.124, "c": 5.617, "beta": 108.32}, "sites": [["Sr", "4g", 0, 0.2325, 0], ["Sr", "8j", 0.1732, 0.2422, 0.6749], ["Co", "4i", 0.1668, 0, 0.1674], ["Sb", "2c", 0, 0, 0.5], ["Sb", "2d", 0, 0.5, 0.5], ["Sb", "4i", 0.3345, 0, 0.8332], ["O", "4h", 0, 0.2559, 0.5], ["O", "4i", 0.0668, 0, 0.8474], ["O", "4i", 0.0942, 0, 0.3942], ["O", "4i", 0.2415, 0, 0.9499], ["O", "4i", 0.2681, 0, 0.4824], ["O", "4i", 0.4022, 0, 0.2111], ["O", "4i", 0.4379, 0, 0.7392], ["O", "8j", 0.1606, 0.2611, 0.1577]], "relaxed_in": "r²SCAN+U (U = 2.3 eV on Co)", "starting_structure": "a calculated one from the Materials Project"}, "ground_state": {"method": "r²SCAN+U", "program": "dft", "energy_above_hull_meV_per_atom": 0}, "notes_on_the_results": {"notes": ["By their coarse meshes of k-points, the list's energies can be several meV off.", "The runs in the list of orders had another structure, spin state or filling of the orbitals than the ground state, so their energies don't measure the coupling of its spins.", "The crystal's relaxation began in space group Immm with 30 atoms in the primitive cell, and didn't keep that symmetry.", "Spins are opposed in all of the Co–Co pairs at 5.62 Å and in half at 5.68 Å.", "This is the lowest state found from nine collinear starts. The list's distances and energies, per Co, are from rougher runs with fewer k-points, on the structure to which parallel spins first relaxed. With the two compared states relaxed and with the full k-points, this state lies 11.1 meV per Co below parallel spins. The list leaves out further states, from −4.1 up.", "Parallel spins gain 248 meV per Co by a distortion that changes the crystal's symmetry, to which an opposed order led, and the comparison allows for that.", "The electrons with a U may settle in several states, and this is the lowest that a search found in this cell. The orbitals with a U have less symmetry than the starting structure, and the atoms were free to follow."]}}